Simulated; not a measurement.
{"formula": "Ca2Fe(PO4)2·4H2O", "space_group": "P-1", "property": "refractive index and optical absorption", "method": {"name": "r²SCAN+U by independent particles, moved to HSE06's gap, without excitons, local fields, phonons or spin–orbit coupling", "program": "dft", "known_error": "We have no test on magnets, and in our tests on 54 other crystals with direct gaps over 1.2 eV, it missed the refractive index measured below the gap by 3% on average."}, "notes": ["In a magnet one shift for all transitions is crude, and those within an ion's own shell, which colour many such crystals, are missing.", "The onsets share the error of HSE06's gap. In our tests on 44 magnetic insulators of 3d metals, HSE06 missed the measured gap, mostly an edge of absorption, by 0.7 eV on average, and was usually too wide.", "Coordinates of k are in the reciprocal axes of the conventional cell.", "The remaining notes are on the crystal's structure and ground state.", "In our tests on oxides, the gap in r²SCAN with a U missed measured ones by 0.5 eV on average, and was about as often too wide as too narrow.", "r²SCAN+U can choose the wrong magnetic order, or give one to a crystal that really has none."], "caution": "The crystal's structure or ground state is in some doubt; see the notes after the results.", "values": {"refractive_index_at_long_wavelengths": 1.64, "electronic_permittivity": 2.68, "refractive_index_at_589_nm": 1.65, "refractive_index_at_589_nm_by_polarisation": {"at 19° from a": 1.63, "at 28° from c": 1.65, "at 21° from b": 1.67}, "birefringence_at_long_wavelengths": 0.035, "birefringence_at_589_nm": 0.036, "abbe_number": 67, "onset_of_direct_absorption_at_1_per_μm_eV": 6.18, "onset_above_band_gap_eV": 1.73, "onset_of_direct_absorption_at_10_per_μm_eV": 7.84, "direct_absorption_at_589_nm_per_μm": 0, "efficiency_of_an_ideal_solar_cell_0.5_μm_thick_by_direct_absorption_percent": 0.0}, "measured": ["Measured: refractive index 1.613 (anapaite, at 589 nm, single listed index)."], "structure": {"cell": {"a": 5.889, "b": 6.42, "c": 6.829, "alpha": 70.37, "beta": 78.31, "gamma": 75.53}, "sites": [["Ca", "2i", 0.294, 0.3395, 0.2098], ["Fe", "1a", 0, 0, 0], ["H", "2i", 0.1795, 0.8574, 0.3761], ["H", "2i", 0.2335, 0.8275, 0.7097], ["H", "2i", 0.3225, 0.0572, 0.6758], ["H", "2i", 0.3739, 0.8353, 0.1937], ["P", "2i", 0.2267, 0.4367, 0.717], ["O", "2i", 0.0224, 0.3307, 0.873], ["O", "2i", 0.1141, 0.6874, 0.6248], ["O", "2i", 0.2396, 0.9472, 0.2337], ["O", "2i", 0.3105, 0.9044, 0.7771], ["O", "2i", 0.32, 0.3167, 0.5497], ["O", "2i", 0.4255, 0.4086, 0.847]], "relaxed_in": "r²SCAN+U (U = 2.5 eV on Fe)", "starting_structure": "a measured one from the Crystallography Open Database"}, "ground_state": {"method": "r²SCAN+U", "program": "dft", "energy_above_hull_meV_per_atom": 0, "magnetic_order": "ferromagnetic", "kind_of_order_is_decided_in_this_method": false}, "notes_on_the_results": {"notes": ["Every transition is moved up by 0.63 eV, which makes the least direct gap 4.46 eV, as in HSE06. That is also its band gap.", "The transition across r²SCAN+U's least direct gap, at the zone-boundary point k = (0.5, 0, 0.5), is forbidden or nearly so: its Kane energy 2|p|²/m is under 0.01 eV. No transition at that point up to 3.0 eV higher has a mean Kane energy of 1 eV.", "Direct absorption that is under 1 per μm, but can still matter in a thick piece, begins at the least direct gap of 4.46 eV.", "Some polarisation reaches 1 per μm at 6.16 eV, and at 6.78 eV all of them do, a spread of 0.62 eV. The first polarisation lies at 33° from b and the last nearly perpendicular to the bc plane, 76° apart.", "The remaining notes are on the crystal's structure and ground state.", "The magnetic order is undecided, since the lowest states are too close to rank with confidence."]}, "run_times": {"this_property": ["HSE06 single point with band energies (25 atoms, 24 k-points, bands at 6 k-points, spin-polarised): 28 s on 16 vCPUs (AMD EPYC).", "r²SCAN+U single point with independent-particle optics (25 atoms, 180 k-points, 45-point k-mesh for the optics, 139 bands, k·p interpolation between the k-points, spin-polarised): 49 s on 16 vCPUs (AMD EPYC).", "r²SCAN+U single point with independent-particle optics (25 atoms, 180 k-points, 1 k-point for the optics, 53 empty bands, spin-polarised): 81 s on 16 vCPUs (AMD EPYC).", "Together these used 42 vCPU-minutes."]}}